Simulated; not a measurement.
{"formula": "Li4IBrCl2", "space_group": "Pmn2_1", "property": "band gap", "method": {"name": "HSE06, without phonons or spin–orbit coupling, but for the values that name the coupling", "program": "dft"}, "notes": ["The change that spin–orbit coupling makes to the gap is from HSE06 made self-consistent with it.", "Coordinates of k are in the reciprocal axes of the conventional cell."], "structure": {"cell": {"a": 8.243, "b": 7.074, "c": 6.549}, "sites": [["Li", "2a", 0, 0.1694, 0], ["Li", "2a", 0, 0.7967, 0.4567], ["Li", "4b", 0.2368, 0.6405, 0.9274], ["I", "2a", 0, 0.1696, 0.5725], ["Br", "2a", 0, 0.8148, 0.0714], ["Cl", "4b", 0.2492, 0.3353, 0.0693]], "relaxed_in": "r²SCAN+rVV10", "starting_structure": "a calculated one from the Alexandria database"}, "values": {"band_gap_eV": 5.87, "gap_type": "indirect", "valence_top_at": "zone-boundary point k = (0, 0.5, 0)", "conduction_bottom_at": "Γ", "least_direct_gap_eV": 5.95, "least_direct_gap_at": "Γ", "band_gap_with_spin_orbit_eV": 5.73, "gap_type_with_spin_orbit": "direct, or nearly so", "least_direct_gap_with_spin_orbit_eV": 5.73}, "ground_state": {"method": "r²SCAN+rVV10", "program": "dft", "energy_above_hull_meV_per_atom": 24, "band_gap_eV": 5.31, "band_gap_with_spin_orbit_eV": 5.19, "magnetic_order": "none"}, "notes_on_the_results": {"on_the_method": {"known_error": "In our tests on ten ionic halides to which it gave 4 to 6 eV, HSE06 was 1.1 to 2.6 eV narrower than the measured band gap."}}, "run_times": {"this_property": ["HSE06 single point with band energies (16 atoms, 3×3×3 k-mesh, bands at 7 k-points): 25 s on 16 vCPUs (Intel Xeon).", "HSE06 single point (16 atoms, 12 k-points): 9 s on 16 vCPUs (Intel Xeon).", "HSE06+SOC single point (16 atoms, 12 k-points): 57 s on 16 vCPUs (Intel Xeon).", "Together these used 24 vCPU-minutes."]}}